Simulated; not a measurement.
{"series": "β-Hydride elimination from X in MoX4, in the gas", "what_changes": "the ligand X", "about": "These values are gathered from the members' own records, and the series may have further members that aren't given here. A pair of members is compared in the methods that have both. The methods disagree on it if two put it in opposite orders, each by more than any stated margin, and it's otherwise too close to tell if one is within that margin. Signs are counted likewise. A percentage is null where the mean size is within the margin. Agreement between methods doesn't show that they're right.", "quantities": [{"quantity": "the reaction's enthalpy at 298 K, in kJ/mol", "methods_and_checks": ["Single points, in Gaussian bases, on PBE0-D3(BJ) structures, with shared vibrational and spin–orbit terms. CCSD(T) is in a triple-zeta basis, with MP2's correction to quadruple zeta. A member may never have been made. The check that follows covers only the members that are marked as within it. On 16 measured enthalpies of reductive elimination (of H2, CH4, SiH4 or a halogen, mostly from groups 13 and 14), ωB97M-V is off by a mean of 11 kJ/mol (3.7%), and passes the marks that were set beforehand."], "members": [{"member": "MoEt4 (X = Et)", "ωB97M-V": 121.0, "PBE0-D3(BJ)": 138.7, "r²SCAN-D4": 131.6, "ωB97M(2)": 127.1, "CCSD(T)": 123.4}, {"member": "Mo(NMe2)4 (X = NMe2, dimethylamido)", "note": "ωB97M-V's barrier is 26 kJ/mol above CCSD(T)'s 119 (both electronic), so the main value is unsure. The methods disagree on the spin of MoH(NMe2)3: the singlet is lower in ωB97M(2). Every value is for the triplet.", "ωB97M-V": 176.1, "PBE0-D3(BJ)": 180.9, "r²SCAN-D4": 171.0, "ωB97M(2)": 197.4, "CCSD(T)": 181.6}, {"member": "Mo(NEtMe)4 (X = NEtMe, ethylmethylamido)", "note": "The methods disagree on the spin of MoH(NEtMe)3: the singlet is lower in ωB97M(2). Every value is for the triplet.", "ωB97M-V": 151.6, "PBE0-D3(BJ)": 154.6, "r²SCAN-D4": 142.8, "ωB97M(2)": 172.6}, {"member": "Mo(NEt2)4 (X = NEt2, diethylamido)", "note": "The methods disagree on the spin of MoH(NEt2)3: the singlet is lower in ωB97M(2). Every value is for the triplet.", "ωB97M-V": 149.2, "PBE0-D3(BJ)": 151.3, "r²SCAN-D4": 137.9, "ωB97M(2)": 170.0}, {"member": "Mo(OMe)4 (X = OMe, methoxo)", "note": "The methods disagree on the spin of Mo(OMe)4: the triplet is lower in PBE0-D3(BJ) and r²SCAN-D4. Every value is for the singlet.", "ωB97M-V": 139.5, "PBE0-D3(BJ)": 141.9, "r²SCAN-D4": 151.8, "ωB97M(2)": 156.8, "CCSD(T)": 140.2}, {"member": "Mo(OEt)4 (X = OEt, ethoxo)", "ωB97M-V": 117.7, "PBE0-D3(BJ)": 125.9, "r²SCAN-D4": 127.5, "ωB97M(2)": 124.5}, {"member": "Mo(OiPr)4 (X = OiPr, isopropoxo)", "note": "The methods disagree on the spin of Mo(OiPr)4: the singlet is lower in ωB97M(2). Every value is for the triplet.", "ωB97M-V": 105.5, "PBE0-D3(BJ)": 111.2, "r²SCAN-D4": 114.4, "ωB97M(2)": 115.0}], "agreement": {"margin": 4.0, "all methods": {"on_each_member's_sign": {"agree": 7, "disagree": 0}, "on_each_pair's_order": {"agree": 16, "disagree": 2, "too_close_to_tell": 3}}, "PBE0-D3(BJ) against ωB97M-V": {"on_each_member's_sign": {"agree": 7, "disagree": 0}, "on_each_pair's_order": {"agree": 18, "disagree": 0, "too_close_to_tell": 3}, "mean_difference": 6.27, "mean_absolute_difference_as_percent_of_the_mean_size": 4.6, "mean_absolute_difference_in_changes_between_members_as_percent_of_their_mean_size": 19.9}, "r²SCAN-D4 against ωB97M-V": {"on_each_member's_sign": {"agree": 7, "disagree": 0}, "on_each_pair's_order": {"agree": 17, "disagree": 2, "too_close_to_tell": 2}, "mean_difference": 2.34, "mean_absolute_difference_as_percent_of_the_mean_size": 7.0, "mean_absolute_difference_in_changes_between_members_as_percent_of_their_mean_size": 40.4}, "ωB97M(2) against ωB97M-V": {"on_each_member's_sign": {"agree": 7, "disagree": 0}, "on_each_pair's_order": {"agree": 19, "disagree": 0, "too_close_to_tell": 2}, "mean_difference": 14.7, "mean_absolute_difference_as_percent_of_the_mean_size": 10.7, "mean_absolute_difference_in_changes_between_members_as_percent_of_their_mean_size": 27.7}, "CCSD(T) against ωB97M-V": {"on_each_member's_sign": {"agree": 3, "disagree": 0}, "on_each_pair's_order": {"agree": 3, "disagree": 0}, "mean_difference": 2.87, "mean_absolute_difference_as_percent_of_the_mean_size": 2.0, "mean_absolute_difference_in_changes_between_members_as_percent_of_their_mean_size": 8.7}}}, {"quantity": "the saddle point's enthalpy over the separate reactants at 298 K, in kJ/mol", "methods_and_checks": ["Single points, in Gaussian bases, on PBE0-D3(BJ) structures, with shared vibrational and spin–orbit terms. CCSD(T) is in a triple-zeta basis, with MP2's correction to quadruple zeta. A member may never have been made. The check that follows covers only the members that are marked as within it. A check on 9 measured activation energies (of β-hydride elimination from alkyls of B, Al and Ga, and of the decay of SiH4, Si2H6 and GeH4) missed its marks, as only 5 gave a saddle in PBE0. With ωB97M-V added for such saddles, 9 of the same cases give one, and ωB97M-V is off by a mean of 10 kJ/mol (6.3%), and most on Si2H6, whose saddle lies under its products. Its changes between like molecules are 83% off, and too few are clear for a verdict."], "members": [{"member": "MoEt4 (X = Et)", "ωB97M-V": 130.6, "PBE0-D3(BJ)": 151.8, "r²SCAN-D4": 145.6, "ωB97M(2)": 121.1, "CCSD(T)": 124.3}, {"member": "Mo(NMe2)4 (X = NMe2, dimethylamido)", "note": "The saddle is a singlet, and leads to products of that spin or to their complex. Reaching the triplet product needs a change of spin, and a saddle in that spin may lie lower. In enthalpy the saddle lies below the separate products, so parting those takes more than this barrier. ωB97M-V's barrier is 26 kJ/mol above CCSD(T)'s 119 (both electronic), so the main value is unsure. Its own record has more doubts.", "ωB97M-V": 133.2, "PBE0-D3(BJ)": 120.5, "r²SCAN-D4": 95.2, "ωB97M(2)": 115.5, "CCSD(T)": 107.0}, {"member": "Mo(NEtMe)4 (X = NEtMe, ethylmethylamido)", "note": "The saddle is a singlet, and leads to products of that spin or to their complex. Reaching the triplet product needs a change of spin, and a saddle in that spin may lie lower. In enthalpy the saddle lies below the separate products, so parting those takes more than this barrier. The methods disagree on the spin of MoH(NEtMe)3: the singlet is lower in ωB97M(2). Every value is for the triplet.", "ωB97M-V": 115.8, "PBE0-D3(BJ)": 107.3, "r²SCAN-D4": 79.2, "ωB97M(2)": 96.8}, {"member": "Mo(NEt2)4 (X = NEt2, diethylamido)", "note": "The saddle is a singlet, and leads to products of that spin or to their complex. Reaching the triplet product needs a change of spin, and a saddle in that spin may lie lower. In enthalpy the saddle lies below the separate products, so parting those takes more than this barrier. The methods disagree on the spin of MoH(NEt2)3: the singlet is lower in ωB97M(2). Every value is for the triplet.", "ωB97M-V": 121.9, "PBE0-D3(BJ)": 112.9, "r²SCAN-D4": 83.1, "ωB97M(2)": 101.9}, {"member": "Mo(OMe)4 (X = OMe, methoxo)", "note": "The saddle is a singlet, and leads to products of that spin or to their complex. Reaching the triplet product needs a change of spin, and a saddle in that spin may lie lower. In enthalpy the saddle lies below the separate products, so parting those takes more than this barrier. The methods disagree on the spin of Mo(OMe)4: the triplet is lower in PBE0-D3(BJ) and r²SCAN-D4. Every value is for the singlet.", "ωB97M-V": 91.8, "PBE0-D3(BJ)": 80.2, "r²SCAN-D4": 65.6, "ωB97M(2)": 78.6, "CCSD(T)": 70.9}, {"member": "Mo(OEt)4 (X = OEt, ethoxo)", "note": "PBE0-D3(BJ) gave no saddle here that could be followed down to both sides, so for this barrier the structures and vibrations of the saddle and the reactants are ωB97M-V's.", "ωB97M-V": 122.1, "PBE0-D3(BJ)": 124.3, "r²SCAN-D4": 110.9, "ωB97M(2)": 123.7}, {"member": "Mo(OiPr)4 (X = OiPr, isopropoxo)", "note": "The methods disagree on the spin of Mo(OiPr)4: the singlet is lower in ωB97M(2). Every value is for the triplet.", "ωB97M-V": 113.0, "PBE0-D3(BJ)": 115.2, "r²SCAN-D4": 104.3, "ωB97M(2)": 115.2}], "agreement": {"margin": 4.0, "all methods": {"on_each_member's_sign": {"agree": 7, "disagree": 0}, "on_each_pair's_order": {"agree": 13, "disagree": 3, "too_close_to_tell": 5}}, "PBE0-D3(BJ) against ωB97M-V": {"on_each_member's_sign": {"agree": 7, "disagree": 0}, "on_each_pair's_order": {"agree": 16, "disagree": 0, "too_close_to_tell": 5}, "mean_difference": -2.31, "mean_absolute_difference_as_percent_of_the_mean_size": 8.1, "mean_absolute_difference_in_changes_between_members_as_percent_of_their_mean_size": 84.8}, "r²SCAN-D4 against ωB97M-V": {"on_each_member's_sign": {"agree": 7, "disagree": 0}, "on_each_pair's_order": {"agree": 14, "disagree": 3, "too_close_to_tell": 4}, "mean_difference": -20.6, "mean_absolute_difference_as_percent_of_the_mean_size": 21.1, "mean_absolute_difference_in_changes_between_members_as_percent_of_their_mean_size": 148.1}, "ωB97M(2) against ωB97M-V": {"on_each_member's_sign": {"agree": 7, "disagree": 0}, "on_each_pair's_order": {"agree": 14, "disagree": 2, "too_close_to_tell": 5}, "mean_difference": -10.8, "mean_absolute_difference_as_percent_of_the_mean_size": 10.0, "mean_absolute_difference_in_changes_between_members_as_percent_of_their_mean_size": 70.0}, "CCSD(T) against ωB97M-V": {"on_each_member's_sign": {"agree": 3, "disagree": 0}, "on_each_pair's_order": {"agree": 2, "disagree": 0, "too_close_to_tell": 1}, "mean_difference": -17.8, "mean_absolute_difference_as_percent_of_the_mean_size": 15.0, "mean_absolute_difference_in_changes_between_members_as_percent_of_their_mean_size": 48.1}}}]}